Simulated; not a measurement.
{"fragment": "H2", "formula": "H2", "covered_by": "O*, 16 in the cell, or 11.8 a nm²", "face": "Ru(10-15)", "about": "Part of a network of reactions for the thermal atomic layer deposition of Ru on itself. The slab was cut from the crystal at rev-vdW-DF2's lattice (a = 2.711, c = 4.276 Å), and is 7.2 Å thick, with its lowest 50% of atoms held. It has narrow (0001) terraces, between steps of both close-packed sorts. In rev-vdW-DF2's tests of this slab with Cl, CO and an adatom, a finer k-mesh than the energies' moved an energy of adsorption by up to 0.01 eV (0.6%), a wider cell (where the site was the same) by 0.01 eV (0.6%), and more held layers by 0.13 eV (7.0%), where the percentages are of those energies' mean size.", "method": "Plane-wave PAW DFT in our DFT code. rev-vdW-DF2 made the structures and vibrations, from starts that learned potentials proposed, and r²SCAN+rVV10, optB88-vdW and RPBE are single points on those structures. optB88-vdW is close kin to rev-vdW-DF2, so their agreement shows little. RPBE has no dispersion, so it binds large fragments too weakly, to the slab and to each other. A star marks what is adsorbed. Energies are electronic, with no zero-point energy unless they say so. PET-MAD ran with D3 dispersion. The slab is Ru80, with its lowest 40 atoms held, in a cell of 1.35 nm² by 25 Å, with a dipole correction. Its k-mesh is 2×2 shifted for structures and 3×3 for energies, which are extrapolated from a Gaussian smearing of 0.2 eV. Each energy had a search for lower electronic states. rev-vdW-DF2's also tested for a magnet, and the other methods have spin only where it found one. In a bond or a structure the slab's atoms are marked (s) and the layer's (l), and z is from the slab's highest atom under the layer alone. Atoms count as bonded within 1.22 times the sum of their covalent radii plus 0.1 Å, and hollows of different stacking aren't told apart. Wavenumbers are with the slab held still, so by the reduced mass the stretch of a bond to one of its atoms is too low, by up to about half where that atom is much the lighter. The layer is held still too, so the stretch of a heavy atom's bond to one of its light atoms can be several times too low. The layer's copies are spectators, and whatever the equation names is added to them. Every structure has that same count, which stay whole on the slab but are arranged anew, and its energy is taken against the layer alone, as its own search arranged it, which needn't be the lowest way. What is added can squeeze the spectators into the rest of a small cell, which can cost more than on a wide face at this coverage. Only a metal atom that is added, bare or in a complex, may bond to spectators, and not if one of its ligands is their like. Any other bond to one counts as another species, and so as another step. Whether such a layer would form, or last at a process's temperature, isn't tested here.", "the_layer_alone_in_rev-vdW-DF2": {"copies_by_their_bonds": {"O to 3 Ru": 12, "O to 2 Ru": 4}}, "known_errors": ["Against 9 binding energies of H, O and small molecules on Ru, Rh and Ir, derived from measurements, the mean absolute error was 0.33 eV (29% of the mean size) in rev-vdW-DF2, 0.49 (43%) in r²SCAN+rVV10, 0.33 (29%) in optB88-vdW and 0.29 (25%) in RPBE. In rev-vdW-DF2, all of them were too strong. RPBE's error is mostly that of NH₃ and two alkanes, which it binds too weakly or not at all. In rev-vdW-DF2, 7 differences between them of over 0.2 eV (0.61 on average) were 25% off, and 100% had the right sign. So rev-vdW-DF2 missed our pass mark (0.2 eV and 25%, with differences under 50% off and 85% right in sign). Trends between faces are barely tested. No measured case had a halogen, a precursor or a large ligand, or was on Mo or a compound.", "That check is of clean faces. Among spectators only two values were checked, water's binding among O on Ru and CO's barrier to burning among O on Rh (with 0.44 of a layer, against the measured 0.5), and the mean absolute error was 0.18 eV (20% of the mean size) in rev-vdW-DF2, 0.33 (37%) in r²SCAN+rVV10, 0.18 (21%) in optB88-vdW and 0.27 (30%) in RPBE. These are too few for a pass.", "A lower arrangement may exist. A fragment that is no step's reactant has seldom had such a start.", "Of 161 random states and tops on covered faces, a search twice as long from another seed found one lower by over 0.1 eV for 29 (18%), by 1.12 eV at most, and only a higher one for 25. It found one for 1 of the 2 that had none.", "In 14 random cases with no spin in the narrower cells, VASP's r²SCAN+rVV10 gave the saddles' heights over their two ends within 0.008 eV of this program's on average (1.0% of their mean size), and 0.04 eV at worst."], "search": "The learned potential PET-MAD relaxed 56 starts, and then 32 changes to the lowest. The starts brought the free molecule down onto the layer or into a hole in it, or took its poses from the clean face, so a lower form may lie behind a barrier. Some were set aside, as it left the surface (1 start). Another learned potential relaxed the lowest again. DFT relaxed 6 of the proposed structures.", "reaction": "H2(g) → H2*", "its_energy_eV": {"covered": {"rev-vdW-DF2": -0.34, "r²SCAN+rVV10": -0.56, "optB88-vdW": -0.25, "RPBE": 0.14, "range": "0.70 eV, 217% of their mean size (0.31 eV without RPBE)", "signs": "differ, but only by RPBE's"}, "clean": {"rev-vdW-DF2": -0.61, "r²SCAN+rVV10": -0.76, "optB88-vdW": -0.55, "RPBE": -0.41}}, "rise_from_the_clean_face_eV": {"rev-vdW-DF2": 0.26, "r²SCAN+rVV10": 0.21, "optB88-vdW": 0.3, "RPBE": 0.55, "range": "0.34 eV, 103% of their mean size (0.09 eV without RPBE)", "signs": "agree"}, "entrance": "PET-MAD pressed the molecule through the layer onto the slab and lifted it off in several ways, and DFT relaxed only the highest point of the lowest one or two, with the height of its centre held and springs that keep its bonds from stretching far, which can raise it. A point whose layer then moved by over 0.8 Å is passed over, so the easiest way in may be lower. It lay 3.1 Å from the slab, and at -0.07 eV against the free molecule in rev-vdW-DF2. So no clear barrier over the gas was seen, but the potential may hide one further in.", "in_rev-vdW-DF2": {"bonded": "H to 1 Ru (×2)", "bonded_on_the_clean_face": "H to 1 Ru (×2)", "bonds_to_the_slab_Å": {"H1–Ru(s)": [1.83], "H2–Ru(s)": [1.8]}, "own_bonds_Å": {"H1–H2": 0.86}, "bader_charge_e": 0.02, "bader_charges_e": {"H1": 0.01, "H2": 0.01}, "work_function_eV": {"the_layer_alone": 6.55, "with_it": 6.27}, "wavenumbers_cm-1": "318 403 517 819 1449 2772", "to_the_nearest_spectators_Å": ["H2–O(l) 2.52", "H1–O(l) 2.58", "H2–O(l) 2.83"], "structure_Å": "H1 0.00 0.00 1.18; H2 -0.22 -0.82 1.30; Ru(s) 0.69 -0.91 -0.25; O(l) 1.86 -2.14 0.74; O(l) -2.12 0.14 -0.29; O(l) -1.83 -2.55 -0.26"}, "doubts": ["Some of these results are doubtful; see the notes after them."], "notes_on_the_results": {"doubts": ["On PET-MAD 29 of 40 starts of H2* on the clean face broke up, so it may split as it lands. Its state is only the lowest that stayed whole."]}, "run_times": ["a search for a fragment's layers with the learned potential PET-MAD (112 atoms): 3,385 s on 16 vCPUs (AMD EPYC).", "anneals by molecular dynamics, and relaxations with a learned potential, and not DFT (96 atoms): 122 s on one shared H100.", "relaxations with a learned potential, and not DFT, 2 runs (96 to 98 atoms): 2 s each on one shared H100.", "rev-vdW-DF2 relaxation of a slab in our DFT code, 11 runs (96 to 98 atoms): 95 to 515 s each on 16 vCPUs (AMD EPYC, Intel Xeon).", "rev-vdW-DF2 single point on a slab in our DFT code, with a search for lower electronic states, 5 runs (96 to 98 atoms): 48 to 1,070 s each on 16 vCPUs (AMD EPYC, Intel Xeon).", "a search for a fragment's poses with the learned potential PET-MAD (82 atoms): 436 s on 16 vCPUs (Intel Xeon).", "a search for a fragment's poses among spectators with the learned potential PET-MAD (98 atoms): 477 s on 16 vCPUs (AMD EPYC).", "r²SCAN+rVV10 single point on a slab in our DFT code, with a search for lower electronic states, 3 runs (96 to 98 atoms): 245 to 405 s each on 16 vCPUs (AMD EPYC, Intel Xeon).", "optB88-vdW single point on a slab in our DFT code, with a search for lower electronic states, 3 runs (96 to 98 atoms): 70 to 90 s each on 16 vCPUs (AMD EPYC).", "RPBE single point on a slab in our DFT code, with a search for lower electronic states, 3 runs (96 to 98 atoms): 95 to 183 s each on 16 vCPUs (AMD EPYC, Intel Xeon).", "rev-vdW-DF2 force constants of an adsorbate by finite differences in our DFT code (98 atoms): 373 s on 16 vCPUs (Intel Xeon).", "rev-vdW-DF2 relaxation with a molecule's height held in our DFT code, with the learned potential PET-MAD choosing the steps, 2 runs (98 atoms): 136 to 160 s each on 16 vCPUs (AMD EPYC)."]}